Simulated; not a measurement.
{"formula": "CaPt2Zn", "space_group": "R-3m", "property": "optical response and colour of a metal", "method": {"name": "r²SCAN", "program": "dft", "known_error": "In our tests on 21 metals, its reflectance near 633 nm missed the measured one by 4 percentage points in the median, but by 19 to 28 in copper, TiN and AuAl₂, and in an earlier test by 38 in VN."}, "notes": ["The spectrum is that of independent particles, without local fields or spin–orbit coupling. The free electrons' damping isn't calculated, but taken as 0.1 eV. The transitions between bands are smeared by 0.1 eV, and their lifetimes, which would smooth peaks and dips, are left out.", "A reflectance is a flat surface's at normal incidence, and the colour is that of its mirror reflection in daylight. They and ε are means over polarisations. The film is free-standing and has that mean ε, and the sunlight is AM1.5G. The sphere is far smaller than the wavelength, and a value for a range is a mean over photon energy. The dip is the lowest clear local minimum from 390 to 750 nm, and its place is only rough.", "The lowest plasmon is taken as the first energy at which ε₁ rises through zero with an ε₂ under 2, or under 5 if that zero is sharp. The strongest peak of energy loss can lie far higher. Over 8 eV ε₁ often grazes zero, so the plasmon can be many eV wide, and another zero could have counted. Its energy hasn't been tested against measurement."], "values": {"unscreened_plasma_energy_of_free_electrons_eV": 3.5, "least_unscreened_plasma_energy_over_polarisations_eV": 3.19, "polarisation_of_plasmon_and_onset": "along c", "lowest_plasmon_eV": 12.33, "interband_onset_eV": null, "reflectance_percent": {"450 nm": 57, "550 nm": 52, "633 nm": 51, "650 nm": 53}, "permittivity_at_633_nm": {"ε1": -0.54, "ε2": 17}, "dip_in_reflectance": {"wavelength_nm": 610, "reflectance_percent": 50}, "interband_ε2": {"0.5 eV": 82, "0.75 eV": 53, "1 eV": 39, "1.25 eV": 25, "1.5 eV": 19, "2 eV": 17, "3 eV": 12, "5 eV": 5.4}, "plasmonic_quality_−ε1/ε2_at_633_nm": 0.03, "colour_CIELAB": {"L*": 77, "a*": 1, "b*": -4, "C*": 4}, "sunlight_absorbed_by_an_opaque_piece_percent": 39, "daylight_through_a_10_nm_film_percent": 25, "width_of_hyperbolic_range_eV": 0.0, "absorption_of_a_small_sphere_in_water_um2_per_um3": {"400 to 700 nm": 17, "700 to 1350 nm": 5.3}, "mean_interband_ε2_from_800_to_2500_nm": 41}, "structure": {"cell": {"a": 5.546, "c": 24.24}, "sites": [["Ca", "3a", 0, 0, 0], ["Ca", "6c", 0, 0, 0.1392], ["Pt", "18h", 0.1649, 0.8351, 0.2507], ["Zn", "3b", 0, 0, 0.5], ["Zn", "6c", 0, 0, 0.3338]], "relaxed_in": "r²SCAN", "starting_structure": "a guess, made by putting other elements into another crystal's structure, and relaxing or resizing it with learned potentials"}, "ground_state": {"method": "r²SCAN", "program": "dft", "energy_above_hull_meV_per_atom": 0, "magnetic_order": "none"}, "notes_on_the_results": {"notes": ["The free electrons' plasma energy is 3.50 eV (3.2 across c and 4.0 along c). The plasmon is given for light polarised along c, where the crystal conducts best. That polarisation's ε₁ first rises through zero at 2.03 eV, but with an ε₂ of 9.5 that is too damped to count as a plasmon. The lowest zero that is sharp, or has little loss, is the plasmon at 12.33 eV.", "For light polarised along c, the ε₂ of the transitions between bands is already over 1 at 0.3 eV, the lowest energy that is looked at, so no onset is given. A clear window, in which it stays under 1 just above the plasmon, is looked for only where the plasmon lies under 5 eV.", "At 633 nm, by axis, ε is 0.02 + 21i across c and −1.7 + 8.6i along c. Depending on the polarisation, it reflects 54% across c and 44% along c, a contrast of 10 points.", "The absorption of a small sphere of it in water has no strong, clear peak between 0.5 and 5 eV, but rises to 64 μm² per μm³ by 5 eV. The sphere's plasmon needs ε₁ near −3.5 and a small ε₂.", "From 5.12 eV to 7.32 eV, ε₁ is negative for one polarisation and positive for another, and that is the widest of several such stretches. But to count as hyperbolic it has to be larger in size than ε₂ in both, and no such range is 0.05 eV wide. Within that stretch it comes nearest at 6.10 eV, where ε is 1.1 + 4.5i across c and −1.1 + 4.4i along c."]}, "run_times": {"this_property": ["r²SCAN single point with independent-particle optics (12 atoms, 320 k-points, 197 bands, k·p interpolation between the k-points): 3.4 min on 4 vCPUs (Intel Xeon)."]}}